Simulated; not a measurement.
{"formula": "Hf2MnFe5B2", "space_group": "P4/mbm", "property": "Bader charges", "method": {"name": "r²SCAN, with Bader's analysis of the density", "program": "our DFT code", "known_error": "In our tests on over 100 crystals, our DFT code's and VASP's mean charges of an element differed by 0.01 e in the median, and by about 0.3 e at most, in perchlorates, where our DFT code's match a calculation with all the electrons."}, "notes": ["Sites are numbered by element in the order of the structure's list, and are given only where an element's atoms differ by 0.05 e or more.", "A Bader charge is not an oxidation state: in a salt it's usually smaller, and in an alloy it also counts how the atoms share the space.", "Our own script averages the atoms' charges, and gives any maximum of the density on a bond between two like atoms of a non-metal or metalloid to those atoms.", "Electrons between the atoms, as in an electride, count as an atom's unless the density has a maximum there.", "The values leave out spin–orbit coupling.", "The remaining notes are on the crystal's structure and ground state.", "r²SCAN puts the magnetic metals Cr, Fe and Co too low in energy beside many of their compounds, so one that has been made can seem unstable, most of all where that element is among its competing phases.", "r²SCAN can give a metal moments that are too large, or that the real one lacks, and can choose the wrong order."], "structure": {"cell": {"a": 8.62, "c": 3.168}, "sites": [["Hf", "4g", 0.1751, 0.6751, 0], ["Mn", "2a", 0, 0, 0], ["Fe", "2c", 0, 0.5, 0.5], ["Fe", "8j", 0.0661, 0.2199, 0.5], ["B", "4g", 0.3768, 0.8768, 0]], "relaxed_in": "r²SCAN", "starting_structure": "a calculated one from the Alexandria database"}, "values": {"mean_charges_e": {"Hf": 1.57, "Mn": 0.2, "Fe": -0.29, "B": -0.95}, "charges_of_unlike_sites_e": {"Fe1": -0.18, "Fe2": -0.32}, "mean_basin_volumes_Å3": {"Hf": 12.3, "Mn": 12.4, "Fe": 12.3, "B": 9.4}}, "ground_state": {"method": "r²SCAN", "program": "our DFT code", "energy_above_hull_meV_per_atom": 179, "magnetic_order": "ferromagnetic"}, "run_times": {"this_property": ["Our DFT code, r²SCAN single point with Bader charges (20 atoms, 352 k-points, spin-polarised): 72 s on 16 vCPUs (Intel Xeon)."]}}